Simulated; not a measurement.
{"formula": "CoTi3Se6", "space_group": "R-3", "property": "relaxed structure and formation energy", "method": {"name": "r²SCAN", "program": "dft", "known_error": "On magnetic metals in our tests, it missed measured formation enthalpies by 0.08 eV per atom and volumes by 2% on average. Its competing phases and elements may have used any of our builds. Put on one zero, their energies agreed within 0.13 meV per atom in nine of ten, but about one magnetic run in fifty ended in another state."}, "notes": ["A learned potential took the relaxation's first steps, and DFT finished it. No distortion of lower symmetry was looked for, except any that an order of spins or orbitals brings, so the crystal may be unstable against one.", "The hull is built from a list of measured and predicted phases of these elements, in the same method. Most of those were relaxed by a learned potential and then loosely by DFT, which in a few left the potential's cell as it was.", "In our tests the cohesive energies of 22 transition metals missed by 0.4 eV per atom on average, and a compound carries its elements' errors in proportion.", "The states at the Fermi level are averaged over about 0.1 eV.", "A label such as Ti1 counts that element's sites, in the structure's order.", "Our list of phases has no other structure of this formula, so none was compared.", "Without a U, r²SCAN can turn an insulating sulfide or selenide with moments into a metal, as r²SCAN did GaV₄S₈ in our tests, though most such metals had no gap in HSE06 either.", "r²SCAN can give a metal moments that are too large, or that the real one lacks, and can choose the wrong order.", "r²SCAN puts the magnetic metals Cr, Fe and Co too low in energy beside many of their compounds, so this crystal's energy above the hull may be too high."], "structure": {"cell": {"a": 6.197, "c": 17.945}, "sites": [["Co", "3a", 0, 0, 0], ["Ti", "3b", 0, 0, 0.5], ["Ti", "6c", 0, 0, 0.1657], ["Se", "18f", 0.0016, 0.333, 0.4149]], "relaxed_in": "r²SCAN", "before_relaxation": {"source": "a calculated one from the Open Quantum Materials Database", "space_group": "R-3", "cell": {"a": 6.088, "c": 17.627}, "sites": [["Co", "3a", 0, 0, 0], ["Ti", "3b", 0, 0, 0.5], ["Ti", "6c", 0, 0, 0.1671], ["Se", "18f", 0.0002, 0.3324, 0.411]]}}, "values": {"formation_energy_eV_per_atom": -1.163, "energy_above_hull_meV_per_atom": 6, "cohesive_energy_eV_per_atom": 4.56, "band_gap_eV": 0.0, "states_at_fermi_level_per_eV_per_atom": 0.44, "unenhanced_sommerfeld_coefficient_mJ_per_K2_per_mol_of_atoms": 1.03, "density_g_per_cm3": 5.64, "volume_Å3_per_atom": 19.9, "magnetic_order": "antiferromagnetic", "kind_of_order_is_decided_in_this_method": true, "net_moment_μB_per_formula_unit": 0.0, "dimensions_of_bonding": 3, "is_polar": false, "nearest_neighbours_Å": {"Co–Se": 2.54, "Ti–Se": 2.56}, "neighbours": {"Co": "6 Se at 2.54 Å and 2 Ti at 2.97 Å [CoSe₆ octahedron]", "Ti1": "6 Se at 2.56 Å [TiSe₆ octahedron]", "Ti2": "6 Se (3 at 2.57 and 3 at 2.58 Å) and 1 Co at 2.97 Å [TiSe₆ octahedron]", "Se": "1 Co at 2.54 Å and 3 Ti (1 at 2.56, 1 at 2.57 and 1 at 2.58 Å)"}, "shortest_distances_of_other_pairs_Å": {"Ti–Ti": 3.58}, "lowest_mixture_of_other_formulas": [{"formula": "CoTi4Se8", "space_group": "C2/m", "share_of_atoms": 0.975, "formation_energy_eV_per_atom": -1.199, "structure_is_by_analogy": true}, {"formula": "Co", "share_of_atoms": 0.025}], "energy_above_that_mixture_meV_per_atom": 6}, "notes_on_the_results": {"notes": ["Through its 6 Se, Co shares faces with 2 Ti, and corners with 12 Ti. Through its 6 Se, Ti1 shares edges with 6 Ti, and corners with 6 Co. Through its 6 Se, Ti2 shares a face with 1 Co, edges with 6 Ti, and corners with 3 Co.", "The formation energy is relative to ferromagnetic fcc Co (lower in r²SCAN than its usual form), ω-Ti (lower in r²SCAN than its usual form) and trigonal Se.", "The relaxed crystal is itself among the listed phases, one from OQMD."]}, "run_times": {"relaxation_and_ground_state": ["The learned potential PET-OMat, first guess at the structure, which DFT may not use (10 atoms): 12 s on 4 vCPUs (AMD EPYC).", "r²SCAN single point, 3 runs (10 atoms): from 11 s (100 k-points, spin-polarised, light settings) to 15 s (4×4×4 k-mesh, spin-polarised) on 4 vCPUs (AMD EPYC), summing to 39 s.", "r²SCAN single point, 12 runs (spin-polarised): from 8 s (10 atoms, 100 k-points, light settings) to 73 s (20 atoms, 256 k-points) on 16 vCPUs (AMD EPYC), summing to 4.8 min.", "r²SCAN relaxation (10 atoms, 6×6×6 k-mesh, spin-polarised, 6 steps): 27 s on 16 vCPUs (AMD EPYC).", "r²SCAN single point with band energies (20 atoms, 256 k-points, bands at 308 k-points, spin-polarised): 2.8 min on 16 vCPUs (AMD EPYC).", "Together these used 2.2 vCPU-hours."]}}